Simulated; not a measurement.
{"formula": "CsAgBr2", "space_group": "Cmcm", "property": "lattice thermal conductivity", "of": {"temperature_K": 600}, "method": {"name": "the phonons' Boltzmann equation with three-phonon, four-phonon and isotope scattering, and wave-like tunnelling between branches, on forces from r²SCAN+rVV10", "program": "The DFT code, phono3py 4.13 and FourPhonon 1.3, with our own scripts for the force constants", "known_error": "In our tests near 300 K, some in PBEsol, crystals that were too anharmonic for this method or had imaginary modes came out at 0.3 to 4 times the measured value."}, "notes": ["An element's sites are numbered in the order in which the structure lists them.", "Wavevectors q are in the reciprocal axes of the conventional cell. After ≡ comes the shortest equivalent one.", "The remaining notes are on the crystal's structure and ground state.", "r²SCAN+rVV10 puts Cu's and Ag's filled d levels too high, so such a compound's gap is typically 1 to 2 eV too narrow, and can close."], "caution": "Some of these results are doubtful; see the notes after them.", "values": {"conductivity_W_per_m_K": null}, "structure": {"cell": {"a": 4.55, "b": 19.897, "c": 5.836}, "sites": [["Cs", "4c", 0, 0.0842, 0.25], ["Ag", "4c", 0, 0.2999, 0.25], ["Br", "4c", 0, 0.4324, 0.25], ["Br", "4c", 0, 0.7239, 0.25]], "relaxed_in": "r²SCAN+rVV10", "starting_structure": "a measured one from the Crystallography Open Database"}, "ground_state": {"method": "r²SCAN+rVV10", "program": "dft", "energy_above_hull_meV_per_atom": 0, "magnetic_order": "none"}, "notes_on_the_results": {"notes": ["The conductivity isn't settled, since in displacements as large as thermal motion's at 600 K the cubic forces are 51.2% of the harmonic ones, and we trust force constants of the lattice at rest only up to 30%. The fitted force constants give no imaginary phonon.", "Its phonons' widths are on average 30.2% of their frequencies, counting none as over 100%, where we trust this perturbation theory only up to 8%. Without four-phonon scattering, whose calculated rates are unsure once they are so high, the mean width would be 16.3%. The solution itself came to 0.24 W/(m K), as a mean over directions. That and the figures below may be far off, and count as no values. In our tests, crystals that were too anharmonic mostly came out at 0.4 to 0.9 times their measured conductivities, but CuI at 4 times. The force constants were fitted to the forces in 140 randomly displaced supercells, with Born charges found by perturbation theory with r²SCAN.", "By direction, the solution came to 0.23 W/(m K) along a, 0.23 along b and 0.27 along c.", "The heat capacity is 1.25 MJ/(m³ K). In displacements as large as classical thermal motion's, the cubic forces are 51% of the harmonic ones. The strongest bonds set that figure, which says little of a loosely held atom. Over all the modes, most of which carry little heat, the phonons' widths are on average 30.2% of their frequencies, and would be 16.3% without four-phonon scattering. Four-phonon collisions make 34% of the scattering of those that carry the heat.", "Half of the heat is carried by phonons below 23 cm⁻¹, and nine tenths below 65, in a spectrum that reaches 159. Half is carried by free paths of over 1.6 nm, in modes that hold 1.7% of the heat capacity. Half is carried by phonons that are faster than 1.1 km/s, and half by those that live longer than 1.4 ps. These medians follow whichever modes still carry the heat, so more scattering can raise them.", "By frequency, in steps of 10 cm⁻¹ from zero, the shares of the heat are 18, 25, 18, 11, 9, 6, 3, 2 and 2%, with 5% above 90. By branch, counted from the lowest at each wavevector, the first 6 carry 29, 17, 20, 3, 5 and 2%, and the other 18 together 23%.", "These are the 8 modes with the largest shares of the heat on this mesh of 1,326 wavevectors, each with its number of equivalent wavevectors, its frequency, speed and lifetime, and their joint share: branch 1 at q = (0, 0, 1/13), ×2, 5 cm⁻¹, 1.1 km/s, 83 ps, 3.3%; branch 1 at q = (0, 1/3, 0), ×2, 6 cm⁻¹, 1.1 km/s, 52 ps, 2.8%; branch 3 at q = (0, 1/3, 1/13), ×4, 18 cm⁻¹, 2.5 km/s, 5.5 ps, 2.3%; branch 3 at q = (0, 1/3, 0), ×2, 16 cm⁻¹, 2.7 km/s, 6.0 ps, 2.0%; branch 3 at q = (0, 0, 1/13), ×2, 12 cm⁻¹, 2.6 km/s, 8.2 ps, 1.9%; branch 3 at q = (1/17, 0, 0), ×2, 10 cm⁻¹, 2.2 km/s, 11 ps, 1.7%; branch 1 at q = (1/17, 1/3, 1/13), ×8, 9 cm⁻¹, 1.2 km/s, 9.7 ps, 1.5%; branch 3 at q = (1/17, 1/3, 1/13), ×8, 21 cm⁻¹, 2.4 km/s, 2.1 ps, 1.4%. The modes nearest Γ also stand for the longer waves that the mesh misses, so their shares, and those of the lowest frequencies, depend on the mesh. The four-phonon rates are sampled at random, so the lifetime and share of a mode that is scattered mostly that way can be far off.", "It would be 29% higher without four-phonon scattering, the same with one isotope of each element, and the same by relaxation times, which treat every collision as resisting the flow. Tunnelling between modes gives 52% of it, or 0.13 W/(m K), which is left out of the shares of the heat above. Our own correction for the longest sound waves, which phono3py's mesh samples poorly, gives 5% of the conductivity. In grains of 100 nm, whose walls scatter every phonon, it is 0.23 W/(m K), or 96% as much. That includes 0.13 W/(m K) of tunnelling, which was calculated again with the walls' scattering added to the modes' widths. Of the heat in those grains, tunnelling aside, half is carried below 25 cm⁻¹ and nine tenths below 68, and the lowest three branches carry 63%. With tunnelling, the conductivity within such a grain is 0.23 W/(m K) along a, 0.22 along b and 0.26 along c. Tunnelling isn't calculated again for the mean values without four-phonon scattering and with one isotope of each element, but is held at 0.13 W/(m K).", "By the fitted force constants, the lowest optical mode at Γ is 26 cm⁻¹, moving the atoms mostly along c, with 40% of its kinetic energy on Ag, 33% on Cs and 27% on Br (14% on Br2 and 13% on Br1); and the lowest mode of the waves that double the cell, at the zone-boundary point q = (1, 0, 0) ≡ (0, 1, 0), is 16 cm⁻¹, moving the atoms mostly along c, with 65% of its kinetic energy on Cs and 32% on Br (32% on Br1). Under 40 cm⁻¹ the fit can be off by tens of cm⁻¹, and can hide a weak instability. A mode can be low because its atoms are heavy, so these shares needn't show which atom is held most loosely.", "At 600 K its phonons are strongly damped. Heat then also shifts their frequencies, which is left out, and can change the value by a third or more.", "A separate calculation of its harmonic spectrum, by frozen waves, found no imaginary mode at its own wavevectors."]}, "run_times": {"this_property": ["Drawing of randomly displaced supercells: 1 s on 4 vCPUs (Intel Xeon).", "r²SCAN+rVV10 single point, 94 runs: from 9 s (24 atoms, 3 k-points) to 26 s (40 atoms, 3 k-points) on 4 vCPUs (AMD EPYC), summing to 26 min.", "r²SCAN+rVV10 single point, 50 runs: from 7 s (40 atoms, 4 k-points) to 14 s (40 atoms, 2×2×2 k-mesh) on 16 vCPUs (AMD EPYC), summing to 7.7 min.", "r²SCAN DFPT permittivity and Born charges with their ground state (8 atoms, 60 k-points, further k-points of its own for the field's response): 14 s on 16 vCPUs (AMD EPYC).", "phono3py and FourPhonon, phonon Boltzmann transport with three-phonon scattering and randomly sampled four-phonon processes, after a fit of force constants to given forces (8 atoms, 1,326 three-phonon q-points): 3.7 min on 16 vCPUs (AMD EPYC).", "Together these used 4.8 vCPU-hours."]}}